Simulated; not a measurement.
{"formula": "La3FeInS7", "space_group": "P6_3", "property": "relaxed structure and formation energy", "method": {"name": "r²SCAN", "program": "dft", "known_error": "On compounds other than oxides and halides in our tests, it missed measured formation enthalpies by 0.06 eV per atom and volumes by 1.6% on average. Its competing phases and elements may have used any of our builds. Put on one zero, their energies agreed within 0.13 meV per atom in nine of ten, but about one magnetic run in fifty ended in another state."}, "notes": ["A learned potential took the relaxation's first steps, and DFT finished it. No distortion of lower symmetry was looked for, except any that an order of spins or orbitals brings, so the crystal may be unstable against one.", "The hull is built from a list of measured and predicted phases of these elements, in the same method. Most of those were relaxed by a learned potential and then loosely by DFT, which in a few left the potential's cell as it was.", "In our tests the cohesive energies of 22 transition metals missed by 0.4 eV per atom on average, and a compound carries its elements' errors in proportion.", "A label such as S1 counts that element's sites, in the structure's order.", "Our list of phases has no other structure of this formula, so none was compared.", "r²SCAN can choose the wrong magnetic order, or give one to a crystal that really has none."], "caution": "Some of these results are doubtful; see the notes after them.", "values": {"formation_energy_eV_per_atom": -1.824, "energy_above_hull_meV_per_atom": 13, "cohesive_energy_eV_per_atom": 5.12, "band_gap_eV": 0.79, "gap_is_direct": false, "least_direct_gap_eV": 0.96, "density_g_per_cm3": 4.74, "volume_Å3_per_atom": 23.7, "magnetic_order": "antiferromagnetic", "kind_of_order_is_decided_in_this_method": false, "net_moment_μB_per_formula_unit": 0.0, "dimensions_of_bonding": 3, "is_polar": true, "nearest_neighbours_Å": {"In–S": 2.4, "Fe–S": 2.52, "La–S": 2.88}, "neighbours": {"La": "8 S (7 at 2.88 to 3.10 and 1 at 3.85 Å), 2 Fe at 3.53 and 3.86 Å and 1 In at 3.76 Å [1 more S at 4.11 Å]", "Fe": "6 S (3 at 2.52 and 3 at 2.60 Å) [FeS₆ octahedron, angles 84 to 94°]", "In": "4 S (1 at 2.40 and 3 at 2.46 Å) [InS₄ tetrahedron, angles 103 to 115°]", "S1": "1 In at 2.40 Å and 3 La at 2.88 Å", "S2": "1 In at 2.46 Å and 3 La (1 at 2.91, 1 at 2.99 and 1 at 3.10 Å)", "S3": "2 Fe at 2.52 and 2.60 Å (76° apart) and 4 La (3 at 2.90 to 3.01 and 1 at 3.85 Å)"}, "shortest_distances_of_other_pairs_Å": {"Fe–Fe": 3.17}, "lowest_mixture_of_other_formulas": [{"formula": "La3InS6", "space_group": "P2_12_12", "share_of_atoms": 0.833, "formation_energy_eV_per_atom": -2.094, "structure_is_from": "the Materials Project"}, {"formula": "FeS", "space_group": "P4/nmm", "share_of_atoms": 0.167, "formation_energy_eV_per_atom": -0.55, "structure_is_from": "the Materials Project"}], "energy_above_that_mixture_meV_per_atom": 13}, "measured": ["Measured at 173 K: a = 10.128 Å and c = 6.286 Å (Rudyk et al., Journal of Solid State Chemistry, 2013; COD 1562499). The relaxed volume is 1.8% larger. In the measured cell, the relaxed fractional coordinates put every atom within 0.06 Å of its measured place.", "Measured: volume 23.27 Å³/atom (173 K, diffraction)."], "structure": {"cell": {"a": 10.179, "c": 6.337}, "sites": [["La", "6c", 0.1497, 0.3737, 0], ["Fe", "2a", 0, 0, 0.3109], ["In", "2b", "1/3", "2/3", 0.4275], ["S", "2b", "1/3", "2/3", 0.8067], ["S", "6c", 0.0829, 0.5683, 0.2613], ["S", "6c", 0.0939, 0.2268, 0.5722]], "relaxed_in": "r²SCAN", "before_relaxation": {"source": "a measured one from the Crystallography Open Database", "space_group": "P6_3", "cell": {"a": 10.128, "c": 6.286}, "sites": [["La", "6c", 0.1512, 0.3742, 0], ["Fe", "2a", 0, 0, 0.3038], ["In", "2b", "1/3", "2/3", 0.4268], ["S", "2b", "1/3", "2/3", 0.8058], ["S", "6c", 0.0817, 0.5662, 0.2628], ["S", "6c", 0.0961, 0.2315, 0.5638]]}}, "notes_on_the_results": {"notes": ["Through its 8 S, La shares faces with 2 La and 2 Fe, edges with 4 La and 1 In, and corners with 6 La, 2 Fe and 2 In. Through its 6 S, Fe shares faces with 6 La and 2 Fe, and corners with 6 La. Through its 4 S, In shares edges with 3 La, and corners with 6 La.", "The formation energy is relative to double hcp La, ferromagnetic bcc Fe, tetragonal In and orthorhombic S₈.", "The relaxed crystal is itself among the listed phases, one from the Materials Project, and the Materials Project or the COD lists a sample in its space group.", "The magnetic order is undecided, since the states that were compared may fill their orbitals differently.", "A distortion to a lower symmetry strains the crystal by up to 0.6% and shifts atoms by up to 0.04 Å, which is averaged out in the structure that is given. Before that averaging, Fe has 6 S at 2.50 to 2.61 Å.", "The band gap is indirect, from M to L. The least direct gap lies at M.", "Without a U, the gap in r²SCAN of a compound with moments on an open d shell can be several times too narrow."]}, "run_times": {"relaxation_and_ground_state": ["The learned potential PET-OMat, first guess at the structure, which DFT may not use (24 atoms): 14 s on 4 vCPUs (AMD EPYC).", "r²SCAN single point, 5 runs (spin-polarised): from 2.0 min (24 atoms, 96 k-points, light settings) to 15 min (24 atoms, 200 k-points) on 4 vCPUs, summing to 29 min.", "r²SCAN single point (24 atoms, 45 k-points, spin-polarised, light settings): 27 s on 16 vCPUs (AMD EPYC).", "r²SCAN relaxation, with its SCF unconverged (24 atoms, 96 k-points, spin-polarised): 5.4 min on 4 vCPUs (AMD EPYC 9R45).", "r²SCAN relaxation (24 atoms, 96 k-points, spin-polarised, 9 steps): 22 min on 16 vCPUs (Intel Xeon).", "r²SCAN single point (24 atoms, 96 k-points, light settings): 39 s on 4 vCPUs (Intel Xeon 6975P-C).", "r²SCAN single point, 15 runs (spin-polarised): from 33 s (24 atoms, 45 k-points, light settings) to 3.1 min (48 atoms, 48 k-points, light settings) on 16 vCPUs, summing to 24 min.", "r²SCAN relaxation, 4 runs (spin-polarised): from 2.2 min (48 atoms, 24 k-points, 5 steps) to 6.6 min (48 atoms, 24 k-points, 6 steps) on 16 vCPUs, summing to 15 min.", "r²SCAN single point with band energies, 2 runs (24 atoms, 72 k-points, spin-polarised): 2.5 min (bands at 30 k-points) and 3.6 min (bands at 156 k-points) on 16 vCPUs (AMD EPYC).", "Together these used 20 vCPU-hours."]}}